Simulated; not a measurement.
{"title": "Diffusion of B through Ni₃Si, as an interstitial", "series": ["B in silicides, between the sites", "Light impurities in Ni₃Si, between the sites"], "method": "Plane-wave PAW DFT in VASP 6.6.1, in a neutral periodic cell of the ideal crystal, of fixed size, with no spin–orbit coupling. The supercells have no spin, though PBEsol tested the guest's main structures for a moment. The learned potentials PET-MAD-S 1.6 and PET-OMat-S 1.0 proposed structures and shaped the optimiser's steps, and give none of the values. r²SCAN relaxed them with quicker settings: a coarse 2×2×2 k-mesh, a smearing of 0.2 eV, a cutoff of 400 eV, and softer PAW datasets, some with fewer semicore shells. Those also gave the guest's force constants, by central differences with the host held still. Its final energies are single points at 500 eV, with the recommended or harder datasets, on a 6×6×6 mesh in the coarse mesh's density (Harris's energy), extrapolated from a smearing of 0.1 eV to none. For those each structure was given any symmetry that it had within 0.1 Å, and stretched to those datasets' lattice, which was relaxed at 800 eV. r²SCAN+rVV10, PBEsol and RPBE gave single points at those structures on the coarse mesh, stretched to each one's own lattice (for r²SCAN+rVV10 only to first order, by the pressure), and take r²SCAN's correction for the mesh and its force constants. Each relaxed its own gases and elements.", "search": "Between them the potentials found 8 forms and tried 72 paths. r²SCAN's runs on those that could matter numbered 11 for single points, 1 for relaxations and 1 for searches for saddles. Each new saddle that converged was followed down to its ends. Twenty random cases were searched again, harder and from another seed but with the same potentials. They gave no path that was over 0.02 eV (1%) lower. The guest may push out a host atom that stays near, but the crystal has no other defect. In a real film, grain boundaries are often much faster than the lattice.", "definitions": "A migration barrier is the highest saddle of the lowest path found on which the guest can travel without end in those directions, over its lowest form. Directions are on the conventional cell's three axes. The diffusivity is a lone interstitial's, from harmonic transition-state theory for each hop found, summed over the crystal's network of them. It counts only the guest's own vibrations, and leaves out the host's, tunnelling, recrossing, expansion, melting and changes of phase. The theory fails where a barrier is under a few kT, and an error of 0.1 eV is 0.75 decades at 400 °C. The activation energy and D₀ are those of the tangent to ln D against 1/kT. The permeability is the interstitials' steady flux times a film's thickness, with 1 bar of each named gas on one side and no guest on the other. It assumes a dilute solution, surfaces in equilibrium with the gases, and that no compound of the guest forms, so under a reactive gas it's only a coefficient, to be scaled down to the guest's real activity. A relaxation volume is the defect's swelling of the crystal at a fixed shape: the rise in the cell's pressure times its volume, over the bulk modulus for an even scaling of the perfect crystal. A free crystal's can differ much where the crystal is anisotropic or its atoms shift under pressure, and a small one even in sign. The strain energy is roughly what the even swelling would release, and hasn't been taken off.", "known_errors": "The main method was set against measurements of B, C, N or O in compounds: 1 of its activation energies was off by 8% (0.17 eV too high). That had too few cases for a verdict. Any other quantity here is unchecked. In tests, a still finer mesh moved barriers by up to 0.04 eV (3%) in eight cases, harder datasets at 600 eV by up to 0.01 eV (1%) in six, and a self-consistent density by as much in five. The fine mesh's own correction can be 0.2 eV (about 10%), so the path that the coarse one chose may not be quite the lowest. The cell's size wasn't tested. Relaxation volumes come from the coarse mesh, and were up to 12% off for five interstitials, and probably about 20% for copper's vacancy, though one doubtful test gave 50%. A hop that seemed to lie well under the highest had only one single point, which can miss its top.", "host": {"name": "Ni₃Si", "structure": "Cu₃Au type", "space_group": "Pm-3m (221)", "r²SCAN lattice constants, Å": [3.466, 3.466, 3.466], "r²SCAN bulk modulus, under a uniform stretch with no relaxation, GPa": 239, "supercell": "108 sites, about 10 Å or more from their images", "formation energy, eV per atom": {"r²SCAN": -0.44, "r²SCAN+rVV10": -0.46, "PBEsol": -0.53, "RPBE": -0.43}, "r²SCAN mean Bader charges, e": {"Ni": -0.16, "Si": 0.47}}, "traps": "In r²SCAN, the Ni vacancy binds this guest by 1.49 eV. In r²SCAN, the Si vacancy binds this guest by 2.20 eV. With vacancies in equilibrium, r²SCAN has at most about 10^-1 of the guests as interstitials at 400 °C. So a measured diffusivity would be that much lower, unless the guest moves faster with vacancies, which wasn't calculated. Such traps lower the effective diffusivity, but not the steady permeation by interstitials.", "values": {"migration barrier in all three dimensions, eV": {"static": {"r²SCAN": 1.48, "r²SCAN+rVV10": 1.52, "PBEsol": 1.54, "RPBE": 1.3}, "with zero-point energies": {"r²SCAN": 1.44, "r²SCAN+rVV10": 1.47, "PBEsol": 1.49, "RPBE": 1.25}}, "agreement": "r²SCAN, r²SCAN+rVV10, PBEsol and RPBE put the lowest static barrier from 1.30 to 1.54 eV, a spread of 16% of r²SCAN's value.", "diffusivity": {"log₁₀ D, with D in m²/s": {"100 °C": {"r²SCAN": -25.1, "r²SCAN+rVV10": -25.6, "PBEsol": -25.9, "RPBE": -22.7}, "400 °C": {"r²SCAN": -16.3, "r²SCAN+rVV10": -16.5, "PBEsol": -16.7, "RPBE": -14.9}, "800 °C": {"r²SCAN": -12.2, "r²SCAN+rVV10": -12.3, "PBEsol": -12.4, "RPBE": -11.3}}, "activation energy at 400 °C, eV": {"r²SCAN": 1.47, "r²SCAN+rVV10": 1.51, "PBEsol": 1.53, "RPBE": 1.29}, "log₁₀ D₀ at 400 °C, with D₀ in m²/s": {"r²SCAN": -5.3, "r²SCAN+rVV10": -5.3, "PBEsol": -5.3, "RPBE": -5.3}}, "log₁₀ of the permeability, in atoms m⁻¹ s⁻¹": {"under B₂H₆ and H₂": {"100 °C": {"r²SCAN": -3.8, "r²SCAN+rVV10": -3.5, "PBEsol": -1.8, "RPBE": 0.5}, "400 °C": {"r²SCAN": 10.4, "r²SCAN+rVV10": 10.5, "PBEsol": 11.4, "RPBE": 12.7}, "800 °C": {"r²SCAN": 17.0, "r²SCAN+rVV10": 17.1, "PBEsol": 17.7, "RPBE": 18.5}}}}, "the lowest form, in r²SCAN": {"form": "The guest lies 1.73 Å from the nearest site, which is one of Ni.", "guest's nearest atoms' distances, Å": {"Ni": [1.84, 1.84, 1.84, 1.84, 1.84, 1.84]}, "guest's Bader charge, e": 0.01, "guest's Bader volume, Å³": 5.4, "quanta of the guest's vibrations, meV": [96, 96, 96], "relaxation volume, Å³": 9.8, "strain energy of the fixed cell, eV": 0.06, "atoms around the guest (x y z from it, Å)": "Ni 0.00 0.00 -1.84; Ni 0.00 -1.84 0.00; Ni -1.84 0.00 0.00; Ni 1.84 0.00 0.00; Ni 0.00 1.84 0.00; Ni 0.00 0.00 1.84; Si -1.78 -1.78 -1.78; Si 1.78 -1.78 -1.78; Si -1.78 1.78 -1.78; Si 1.78 1.78 -1.78; Si -1.78 -1.78 1.78; Si 1.78 -1.78 1.78; Si -1.78 1.78 1.78; Si 1.78 1.78 1.78"}, "the highest saddle for travel in all three dimensions, in r²SCAN": {"on a hop in which": "the guest moves 1.9 Å", "form": "The guest lies 1.24 Å from the nearest site, which is one of Ni.", "guest's nearest atoms' distances, Å": {"Ni": [1.76, 1.76, 1.94, 1.94]}, "guest's Bader charge, e": 0.01, "guest's Bader volume, Å³": 6.5, "quanta of the guest's vibrations across the path, meV": [71, 120], "relaxation volume, Å³": 12.3, "strain energy of the fixed cell, eV": 0.1, "atoms around the guest (x y z from it, Å)": "Ni -1.24 -1.25 0.00; Ni 1.25 1.24 0.00; Ni -0.67 0.67 -1.70; Ni -0.67 0.67 1.70; Si 1.04 -1.04 -1.82; Si 1.04 -1.04 1.82; Ni -2.49 0.79 0.00; Ni -0.79 2.49 0.00; Ni 2.61 -0.92 0.00; Ni 0.92 -2.61 0.00; Si -2.54 -1.03 -1.85; Si 1.03 2.54 -1.85; Si -2.54 -1.03 1.85; Si 1.03 2.54 1.85; Ni 2.80 0.76 -1.76; Ni -0.76 -2.80 -1.76; Ni 2.80 0.76 1.76; Ni -0.76 -2.80 1.76"}, "path": {"about": "These hops can be repeated without end, with any steps between forms that differ by under 0.35 Å, which are taken to have no barrier and aren't listed. Energies here are r²SCAN's with the quicker settings, which can be 0.1 eV or more off, over form A, which is the lowest. A form with no energy wasn't fully relaxed in DFT, and its shape may be a learned potential's.", "forms": {"A": {"energy, eV": 0.0, "form": "The guest lies 1.73 Å from the nearest site, which is one of Ni.", "guest's nearest atoms' distances, Å": {"Ni": [1.84, 1.84, 1.84, 1.84, 1.84, 1.84]}}, "B": {"energy, eV": null, "form": "The guest lies 1.39 Å from the nearest site, which is one of Ni.", "guest's nearest atoms' distances, Å": {"Ni": [1.86, 1.86, 2.04, 2.04, 2.4, 2.4], "Si": [2.06, 2.06]}}, "C": {"energy, eV": null, "form": "The guest lies 1.72 Å from the nearest site, which is one of Ni.", "guest's nearest atoms' distances, Å": {"Ni": [1.88, 1.88, 1.88, 1.88], "Si": [2.02, 2.02]}}}, "hops": [{"from": "A", "to": "B", "in which": "the guest moves 1.9 Å", "top, eV": 1.5}, {"from": "B", "to": "C", "top, eV": null, "note": "No saddle was shown to join these forms. The path is a learned potential's or a straight one, which DFT checked only by single points."}, {"from": "C", "to": "B", "top, eV": null, "note": "No saddle was shown to join these forms. The path is a learned potential's or a straight one, which DFT checked only by single points."}, {"from": "B", "to": "A", "in which": "the guest moves 1.9 Å", "top, eV": 1.5}]}, "run_times": ["a perfect crystal, relaxed in r²SCAN in VASP, 5 runs (1 to 12 atoms): 64 to 417 s each on 32 vCPUs (AMD EPYC, Intel Xeon).", "a perfect crystal, relaxed in PBEsol in VASP, 4 runs (1 to 12 atoms): 35 to 209 s each on 32 vCPUs (AMD EPYC, Intel Xeon).", "a perfect crystal, relaxed in RPBE in VASP, 4 runs (1 to 12 atoms): 33 to 324 s each on 32 vCPUs (AMD EPYC, Intel Xeon).", "a perfect crystal, relaxed in r²SCAN+rVV10 in VASP, 4 runs (1 to 12 atoms): 77 to 400 s each on 32 vCPUs (AMD EPYC, Intel Xeon).", "a reference gas, relaxed in r²SCAN in VASP, with its vibrations, 2 runs (2 to 8 atoms): 197 to 926 s each on 16 vCPUs (AMD EPYC).", "a reference gas, relaxed in PBEsol in VASP, with its vibrations, 2 runs (2 to 8 atoms): 195 to 347 s each on 16 vCPUs (AMD EPYC).", "a reference gas, relaxed in RPBE in VASP, with its vibrations, 2 runs (2 to 8 atoms): 90 to 338 s each on 16 vCPUs (AMD EPYC).", "a reference gas, relaxed in r²SCAN+rVV10 in VASP, with its vibrations, 2 runs (2 to 8 atoms): 550 to 2,376 s each on 16 vCPUs (AMD EPYC).", "single points in r²SCAN and r²SCAN+rVV10 in VASP, with Bader charges by critic2, and r²SCAN's levels on the fine mesh, 3 runs (108 to 109 atoms): 1,891 to 2,577 s each on 32 vCPUs (AMD EPYC).", "a PBEsol single point in VASP, on the coarse mesh, 3 runs (108 to 109 atoms): 760 to 962 s each on 16 vCPUs (AMD EPYC).", "a RPBE single point in VASP, on the coarse mesh, 3 runs (108 to 109 atoms): 456 to 903 s each on 16 vCPUs (AMD EPYC, Intel Xeon).", "a search for forms and paths with the learned potential PET-MAD-S 1.6, which only proposes structures (109 atoms): 1,023 s on 8 vCPUs (AMD EPYC).", "a search for forms and paths with the learned potential PET-OMat-S 1.0, which only proposes structures (109 atoms): 465 s on 8 vCPUs (AMD EPYC).", "the choice of the next runs, with any further paths from the learned potential PET-MAD-S 1.6, 3 runs: 2 to 3 s each on 4 vCPUs (AMD EPYC).", "a r²SCAN single point in VASP, to screen a proposed structure, 11 runs (109 atoms): 698 to 1,373 s each on 16 vCPUs (AMD EPYC, Intel Xeon).", "a r²SCAN relaxation in VASP, with the guest's force constants (109 atoms): 1,706 s on 32 vCPUs (AMD EPYC).", "a r²SCAN search for a saddle in VASP, with the guest's force constants and a descent to its ends (109 atoms): 3,512 s on 32 vCPUs (AMD EPYC).", "PBEsol single points in VASP, with and without spin, 2 runs (109 atoms): 1,830 to 2,096 s each on 16 vCPUs (AMD EPYC)."]}